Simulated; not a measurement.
{"material": "amorphous SiO₂/largely crystalline HfO₂ with an oxide layer of 75% W and 25% Yb", "family": "dipole layers between amorphous silica and largely crystalline hafnia", "design": {"dopant": "W", "codopant": "Yb", "share": 25}, "added_cations_1e14_per_cm2": {"W": 5.44, "Yb": 1.81}, "method": "Learned potentials made this structure. NEP89 quenched the two films, and PET-MAD relaxed them, and then, with every mass set to 25 u, melted the middle of the stack at 5000 K, held it at 3200 K for 4.5 ps, cooled it to 1400 K in 9 ps and then to 100 K, and relaxed it. r²SCAN in VASP at 420 eV (PAW, Γ point, dipole correction) then relaxed it for up to 12 steps, towards 0.12 eV/Å. Atoms tagged 0 stayed where the potentials put them, and those tagged 2 moved as one body. A threshold shift is the vacuum step of a blank, which is the same stack with a layer of HfO₂, less this stack's. The learned potential is poor for open 4f shells, so it melted Lu in place of Yb, and only the DFT relaxation tells the two apart. There Yb is trivalent, with its 4f electrons held in the core, so their levels are left out of the gap. Our DFT code has no PAW file of Eu, Gd or Yb with 4f in the core, so VASP calculated these cells. The undoped ones are our DFT code's.", "check_against_measurements": "This method missed its check: for six elements, differences between mean shifts were 0.32 V off, where 0.25 was allowed and predicting no change gives 0.44. That supports a large change's direction, and not its size. The other quantities are unchecked. No measured shift was compared for W. No measured shift was compared for Yb.", "limits": "There is no silicon channel, gate metal or fixed charge, and the layer was put at the interface by hand. The potentials have no explicit long-range electrostatics. PET-MAD's energies favour large dipoles more than r²SCAN's do, so it probably exaggerates differences between layers. The slab's free faces can set its gap. The melt's height is fixed by an assumed volume for each oxide, which the added thickness mostly repeats.", "note": "This is one small glass. Its step scatters from glass to glass by 0.6 to 1.2 V, depending on the layer, so only the mean of many is a prediction. A state's shares are of its weight inside VASP's PAW spheres, and another division would give other shares.", "zero_of_the_shifts": "The blank only adds HfO₂ to HfO₂, which should shift nothing, yet its vacuum step lies 0.26 ± 0.05 V from that of the stack with no layer, for an unknown cause. So the zero of these shifts is unsure by about that much, and those from the blank were mostly more negative than the measured ones. This layer's mean shift is negative from the blank and positive from the stack with no layer, so the calculation doesn't show which way it moves a threshold.", "threshold_shift_of_all_cells_V": {"mean": -0.183, "standard_error": 0.09, "cells": 126, "mean_from_the_stack_with_no_layer": 0.083}, "r2SCAN": {"vacuum_step_hafnia_less_silica_eV": -0.593, "slab_gap_eV": 2.157, "highest_filled_state_shares": {"Si": 0.0, "O": 0.83, "Hf": 0.09, "W": 0.01, "Yb": 0.07}, "lowest_empty_state_shares": {"Si": 0.0, "O": 0.21, "Hf": 0.02, "W": 0.75, "Yb": 0.01}, "threshold_shift_V": -0.915, "largest_force_left_eV_per_angstrom": 0.2, "dopants": {"W": {"effective_coordination_number": 4.39, "oxygen_bond_angstrom": 1.832, "share_of_its_oxygens_on_Si": 0.21, "share_of_its_oxygens_on_Hf": 0.57}, "Yb": {"effective_coordination_number": 4.88, "oxygen_bond_angstrom": 2.154, "share_of_its_oxygens_on_Si": 0.18, "share_of_its_oxygens_on_Hf": 0.64}}, "Si_O_Si_bridges": 43, "oxygens_on_one_Si": 10, "O_O_bonds": 0}, "structure_from_the_learned_potentials": {"cell_angstrom": [10.5, 10.5, 31.0], "elements": "Si O O O O O O Si O Si O O Si O Si Si O O O O O O O Si O Si Si Si O Si O O Si O Si O O O Si Si O O O O O O Si Si O O O O O O Si Si O O O O O Si Si O O O O Si O Si O Si O Hf Hf O Hf Hf Hf O O Hf Hf O O Hf Hf O Hf O O O O O O O Hf O Hf Hf O O O Hf O O O O O O Hf O O Hf O O O Hf O O O Hf O O O Hf O Hf O O O O O O O Hf Hf O Hf Hf O O O O O O W O W O W O Yb Yb O O O O O O W O O W O O O O O O W O O", "tags": "00010101010100010110011010101001110000010110100111100011001011001011111012222121222122121121212221111221221122111111122222211221112121211221211111111111111111111111111111111", "positions_angstrom": [[4.192, 7.309, 6.588], [10.113, 2.678, 7.264], [5.676, 0.878, 5.466], [4.046, 4.608, 12.656], [7.445, 2.252, 6.971], [2.584, 8.245, 10.546], [2.158, 2.069, 6.742], [3.892, 8.609, 11.43], [2.629, 6.923, 6.36], [1.331, 1.805, 12.56], [1.363, 6.406, 8.688], [1.792, 5.829, 11.323], [7.486, 5.762, 8.922], [6.693, 7.176, 8.809], [5.198, 10.013, 6.285], [8.206, 0.344, 10.111], [8.448, 8.192, 6.721], [7.67, 5.169, 10.405], [8.577, 6.88, 12.22], [10.499, 6.681, 6.32], [5.989, 3.708, 5.598], [3.609, 2.997, 10.698], [0.059, 7.774, 10.797], [3.377, 1.341, 7.538], [9.286, 9.172, 12.992], [1.363, 6.176, 7.06], [9.622, 0.219, 12.767], [5.959, 2.256, 6.348], [4.224, 10.104, 12.041], [1.162, 3.162, 7.424], [6.44, 9.789, 7.306], [0.853, 10.292, 17.517], [1.441, 7.001, 10.28], [9.397, 0.386, 11.184], [8.837, 1.728, 7.568], [5.156, 6.067, 6.228], [8.263, 9.516, 9.124], [6.666, 4.734, 7.968], [5.213, 7.354, 9.426], [5.012, 0.54, 18.18], [4.788, 8.552, 5.681], [5.247, 2.017, 12.48], [4.798, 6.022, 10.329], [4.737, 2.256, 7.448], [6.776, 0.412, 11.0], [1.644, 3.34, 8.979], [6.424, 5.077, 6.374], [5.658, 0.45, 12.202], [7.634, 5.305, 18.418], [2.717, 2.419, 13.159], [8.786, 1.462, 13.488], [8.926, 6.031, 8.238], [8.643, 1.626, 9.176], [3.774, 10.405, 6.954], [3.965, 2.992, 12.27], [7.78, 5.53, 11.98], [4.245, 7.67, 8.185], [7.83, 5.786, 5.873], [5.213, 8.55, 10.479], [1.404, 4.589, 6.737], [6.278, 5.794, 12.533], [9.908, 7.793, 12.319], [8.938, 6.659, 6.728], [8.978, 0.225, 6.956], [0.687, 0.479, 13.214], [2.813, 1.052, 9.035], [8.482, 4.318, 12.789], [2.369, 2.288, 9.939], [1.47, 1.524, 11.004], [4.785, 5.927, 11.961], [4.04, 7.307, 12.51], [8.029, 9.513, 7.514], [9.677, 4.636, 19.722], [9.548, 1.512, 25.108], [4.3, 9.346, 24.007], [0.801, 7.906, 25.531], [6.049, 1.51, 25.108], [7.772, 3.429, 19.868], [9.548, 6.762, 25.107], [10.077, 5.025, 17.063], [2.55, 8.229, 23.714], [7.798, 9.348, 24.01], [2.549, 6.758, 25.104], [4.359, 9.483, 21.817], [0.796, 5.466, 25.473], [0.799, 4.095, 24.005], [9.5, 5.872, 21.456], [7.794, 5.468, 25.48], [9.622, 0.347, 21.339], [0.815, 9.571, 21.903], [7.8, 2.66, 25.534], [5.912, 7.199, 19.454], [6.049, 2.981, 23.719], [5.402, 10.092, 19.459], [7.8, 7.91, 25.534], [4.298, 7.907, 25.533], [7.798, 4.098, 24.008], [4.311, 4.346, 21.921], [6.212, 6.752, 17.555], [2.49, 0.325, 21.399], [7.758, 10.016, 21.81], [2.549, 2.978, 23.713], [4.297, 2.657, 25.532], [4.203, 8.208, 20.07], [7.794, 0.219, 25.483], [9.537, 0.259, 23.523], [6.006, 0.06, 16.92], [7.764, 6.847, 21.639], [0.801, 2.657, 25.532], [2.544, 0.254, 23.522], [2.524, 5.652, 21.356], [2.61, 9.454, 19.91], [0.83, 7.223, 17.801], [0.703, 3.031, 20.257], [6.137, 8.061, 15.739], [2.374, 4.791, 17.384], [0.888, 1.59, 21.625], [0.8, 9.345, 24.006], [9.548, 8.233, 23.719], [6.044, 0.258, 23.522], [0.796, 0.216, 25.475], [4.299, 4.096, 24.005], [2.546, 5.504, 23.521], [0.82, 6.828, 21.454], [6.281, 10.312, 13.621], [6.049, 6.759, 25.107], [6.043, 5.507, 23.521], [6.098, 5.83, 21.41], [4.169, 1.541, 21.52], [9.452, 7.146, 19.672], [4.299, 0.216, 25.478], [9.262, 2.149, 20.388], [6.05, 8.232, 23.719], [2.19, 2.038, 16.249], [9.537, 5.508, 23.522], [4.379, 3.073, 20.249], [5.968, 0.328, 21.41], [9.549, 2.983, 23.719], [2.549, 1.509, 25.105], [0.856, 3.58, 16.45], [4.299, 5.465, 25.477], [0.624, 2.574, 18.173], [7.829, 4.327, 21.748], [0.733, 4.343, 21.865], [9.951, 2.384, 15.548], [7.91, 3.84, 15.179], [6.639, 3.441, 16.394], [9.867, 9.886, 19.744], [9.234, 6.177, 18.164], [5.864, 4.44, 19.903], [1.958, 1.052, 17.776], [2.34, 1.543, 19.591], [0.773, 8.378, 19.902], [1.766, 5.801, 13.443], [5.686, 4.98, 16.683], [6.526, 2.027, 20.602], [2.568, 4.069, 20.05], [0.465, 7.283, 13.384], [4.148, 7.333, 17.486], [0.365, 4.446, 14.539], [5.671, 9.714, 15.306], [4.294, 6.863, 21.561], [5.662, 2.29, 15.57], [9.434, 3.206, 14.013], [2.727, 6.818, 19.546], [2.379, 6.61, 15.508], [7.479, 2.732, 17.805], [0.2, 2.958, 12.635], [4.883, 2.112, 18.452], [3.546, 0.069, 17.639], [2.465, 6.565, 17.284], [8.23, 7.316, 17.189], [4.0, 9.659, 15.107]]}, "structure_after_r2SCAN": {"cell_angstrom": [10.5, 10.5, 31.0], "elements": "Si O O O O O O Si O Si O O Si O Si Si O O O O O O O Si O Si Si Si O Si O O Si O Si O O O Si Si O O O O O O Si Si O O O O O O Si Si O O O O O Si Si O O O O Si O Si O Si O Hf Hf O Hf Hf Hf O O Hf Hf O O Hf Hf O Hf O O O O O O O Hf O Hf Hf O O O Hf O O O O O O Hf O O Hf O O O Hf O O O Hf O O O Hf O Hf O O O O O O O Hf Hf O Hf Hf O O O O O O W O W O W O Yb Yb O O O O O O W O O W O O O O O O W O O", "tags": "00010101010100010110011010101001110000010110100111100011001011001011111012222121222122121121212221111221221122111111122222211221112121211221211111111111111111111111111111111", "positions_angstrom": [[4.192, 7.309, 6.588], [10.113, 2.678, 7.264], [5.676, 0.878, 5.466], [4.029, 4.624, 12.643], [7.445, 2.252, 6.971], [2.566, 8.279, 10.521], [2.158, 2.069, 6.742], [3.873, 8.64, 11.404], [2.629, 6.923, 6.36], [1.343, 1.77, 12.576], [1.363, 6.406, 8.688], [1.787, 5.886, 11.329], [7.486, 5.762, 8.922], [6.693, 7.176, 8.809], [5.198, 10.013, 6.285], [8.201, 0.349, 10.108], [8.448, 8.192, 6.721], [7.649, 5.161, 10.396], [8.545, 6.914, 12.162], [10.499, 6.681, 6.32], [5.989, 3.708, 5.598], [3.585, 3.019, 10.692], [0.039, 7.812, 10.77], [3.377, 1.341, 7.538], [9.229, 9.187, 12.985], [1.363, 6.176, 7.06], [9.597, 0.233, 12.789], [5.959, 2.256, 6.348], [4.202, 10.145, 11.983], [1.162, 3.162, 7.424], [6.44, 9.789, 7.306], [0.752, 10.472, 17.244], [1.422, 7.034, 10.267], [9.368, 0.402, 11.203], [8.837, 1.728, 7.568], [5.156, 6.067, 6.228], [8.263, 9.516, 9.124], [6.666, 4.734, 7.968], [5.213, 7.354, 9.426], [4.919, 0.602, 18.039], [4.788, 8.552, 5.681], [5.257, 2.056, 12.422], [4.784, 6.03, 10.321], [4.737, 2.256, 7.448], [6.752, 0.432, 10.939], [1.644, 3.34, 8.979], [6.424, 5.077, 6.374], [5.641, 0.488, 12.139], [7.552, 5.363, 18.257], [2.736, 2.387, 13.153], [8.785, 1.48, 13.527], [8.926, 6.031, 8.238], [8.643, 1.626, 9.176], [3.774, 10.405, 6.954], [3.954, 3.009, 12.261], [7.765, 5.551, 11.963], [4.245, 7.67, 8.185], [7.83, 5.786, 5.873], [5.207, 8.556, 10.47], [1.404, 4.589, 6.737], [6.264, 5.81, 12.523], [9.866, 7.829, 12.29], [8.938, 6.659, 6.728], [8.978, 0.225, 6.956], [0.676, 0.446, 13.212], [2.813, 1.052, 9.035], [8.498, 4.345, 12.741], [2.36, 2.283, 9.944], [1.478, 1.509, 11.014], [4.77, 5.944, 11.954], [4.026, 7.334, 12.49], [8.029, 9.513, 7.514], [9.598, 4.73, 19.554], [9.493, 1.601, 24.94], [4.245, 9.434, 23.839], [0.746, 7.995, 25.364], [5.994, 1.599, 24.941], [7.701, 3.488, 19.743], [9.493, 6.85, 24.939], [10.082, 5.188, 16.92], [2.495, 8.318, 23.547], [7.743, 9.437, 23.842], [2.495, 6.847, 24.936], [4.317, 9.552, 21.655], [0.741, 5.554, 25.306], [0.744, 4.184, 23.838], [9.449, 5.944, 21.315], [7.739, 5.557, 25.313], [9.568, 0.436, 21.186], [0.759, 9.648, 21.745], [7.745, 2.749, 25.366], [5.905, 7.256, 19.378], [5.994, 3.07, 23.551], [5.336, 10.156, 19.306], [7.745, 7.998, 25.367], [4.244, 7.995, 25.365], [7.743, 4.187, 23.84], [4.263, 4.424, 21.768], [6.157, 6.855, 17.464], [2.435, 0.385, 21.244], [7.704, 10.109, 21.645], [2.494, 3.067, 23.546], [4.242, 2.746, 25.365], [4.158, 8.268, 19.898], [7.739, 0.308, 25.315], [9.482, 0.348, 23.355], [5.929, 0.144, 16.78], [7.724, 6.913, 21.5], [0.747, 2.746, 25.364], [2.49, 0.343, 23.354], [2.471, 5.718, 21.213], [2.568, 9.502, 19.765], [0.828, 7.441, 17.643], [0.652, 3.088, 20.13], [6.065, 8.071, 15.615], [2.345, 4.968, 17.297], [0.836, 1.66, 21.49], [0.745, 9.434, 23.838], [9.493, 8.322, 23.551], [5.989, 0.347, 23.355], [0.741, 0.305, 25.308], [4.244, 4.185, 23.838], [2.491, 5.593, 23.353], [0.775, 6.882, 21.311], [6.28, 10.352, 13.541], [5.994, 6.847, 24.94], [5.988, 5.596, 23.353], [6.047, 5.921, 21.259], [4.106, 1.596, 21.352], [9.411, 7.233, 19.542], [4.245, 0.304, 25.31], [9.211, 2.235, 20.242], [5.995, 8.32, 23.551], [2.206, 2.225, 16.122], [9.482, 5.597, 23.354], [4.342, 3.151, 20.131], [5.906, 0.396, 21.258], [9.494, 3.071, 23.551], [2.494, 1.598, 24.938], [0.898, 3.758, 16.378], [4.244, 5.553, 25.309], [0.615, 2.719, 18.044], [7.774, 4.406, 21.591], [0.662, 4.411, 21.703], [9.936, 2.526, 15.574], [7.855, 3.913, 15.115], [6.53, 3.557, 16.303], [9.85, 9.999, 19.59], [9.155, 6.243, 18.049], [5.813, 4.513, 19.765], [1.911, 1.168, 17.61], [2.232, 1.574, 19.458], [0.712, 8.462, 19.797], [1.82, 5.924, 13.447], [5.58, 5.125, 16.568], [6.447, 2.105, 20.456], [2.516, 4.121, 19.933], [0.427, 7.311, 13.348], [4.144, 7.597, 17.512], [0.387, 4.532, 14.46], [5.609, 9.74, 15.197], [4.224, 6.929, 21.391], [5.542, 2.426, 15.451], [9.435, 3.252, 13.997], [2.664, 6.865, 19.398], [2.469, 6.799, 15.433], [7.35, 2.8, 17.711], [0.211, 2.915, 12.651], [4.754, 2.17, 18.323], [3.463, 0.109, 17.48], [2.463, 6.762, 17.231], [8.141, 7.414, 17.089], [3.933, 9.696, 14.944]]}, "run_times": ["melt and quench of 2 cells with the learned potential PET-MAD, 64 runs (173 atoms): 2,274 to 6,916 s each on 4 vCPUs (AMD EPYC, Intel Xeon).", "r²SCAN relaxation in VASP, 128 runs (173 atoms): 1,358 to 14,206 s each on 16 vCPUs (AMD EPYC, Intel Xeon).", "HSE06 single point in VASP, 4 runs (173 atoms): 2,264 to 3,886 s each on 16 vCPUs (AMD EPYC, Intel Xeon)."]}